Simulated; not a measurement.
{"formula": "ScPt2Zn4", "space_group": "P4_2/mnm", "property": "plasma frequency and Fermi velocity", "method": {"name": "r²SCAN", "program": "The DFT code and BoltzTraP2 26.3.1", "known_error": "In our tests on 28 metals, its plasma frequencies missed the measured ones by 13% in the median and were mostly too high, most of all in the magnets Fe and FeSn, at 1.7 and 2.6 times the measured."}, "notes": ["BoltzTraP2 interpolated the bands from 1500 irreducible k-points. The sums over the Fermi surface are at 300 K, without spin–orbit coupling. The plasma frequency is Drude's, unscreened. All electrons are taken to have one mean free path λ, which isn't calculated. Correlations that make electrons heavier are left out."], "structure": {"cell": {"a": 7.174, "c": 4.33}, "sites": [["Sc", "2a", 0, 0, 0], ["Pt", "4f", 0.281, 0.281, 0], ["Zn", "8i", 0.1398, 0.607, 0]], "relaxed_in": "r²SCAN", "starting_structure": "a calculated one from the Alexandria database"}, "values": {"plasma_frequency_eV": 4.93, "rms_fermi_velocity_1e5_m_per_s": 6.37, "resistivity_times_mean_free_path_1e-16_ohm_m2": 14.0, "lowest_plasma_frequency_eV": 4.38, "highest_plasma_frequency_eV": 5.87, "resistivity_times_mean_free_path_along_best_axis_1e-16_ohm_m2": 10.5, "resistivity_times_mean_free_path_along_worst_axis_1e-16_ohm_m2": 16.8}, "ground_state": {"method": "r²SCAN", "program": "dft", "energy_above_hull_meV_per_atom": 65, "magnetic_order": "none"}, "notes_on_the_results": {"notes": ["The plasma frequency is 4.38 eV in the ab plane and 5.87 along c, with a root mean square of 4.93. On their own k-mesh, these sums have 0.36 states per eV and atom at the Fermi level.", "The resistivity times λ is 16.8 × 10⁻¹⁶ Ω m² in the ab plane and 10.5 along c, with a harmonic mean of 14.0."]}, "run_times": {"this_property": ["r²SCAN single point with band energies (14 atoms, 192 k-points, bands at 48 k-points): 31 s on 4 vCPUs (Intel Xeon).", "r²SCAN single point with band energies, 9 runs (14 atoms, 192 k-points): from 10 s (bands at 110 k-points) to 43 s (bands at 750 k-points) on 16 vCPUs, summing to 2.9 min.", "BoltzTraP2, band interpolation and Boltzmann transport, 5 runs (14 atoms, 8 bands): from 9 s (48 irreducible k-points) to 25 s (605 irreducible k-points) on 4 vCPUs (AMD EPYC), summing to 92 s.", "Together these used 55 vCPU-minutes."]}}